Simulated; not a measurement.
{"formula": "Ba3Ca2Si2N6", "space_group": "C2/c", "property": "point defect", "of": {"defect": "O on N's site", "site": ["N", "8f", 0.0637, 0.4535, 0.3707]}, "method": {"name": "r²SCAN supercell at one k-point, searched from several starting structures in PBEsol, corrected for its size, and set against HSE06's band edges", "program": "VASP 6.6.1, with our DFT code for the band edges and the permittivity, and pydefect 0.10.1 for the correction"}, "notes": ["The remaining notes are on the crystal's structure and ground state.", "The gap in r²SCAN is typically 20 to 30% too narrow, by our tests."], "caution": "Some of these results are doubtful; see the notes after them.", "structure": {"cell": {"a": 10.06, "b": 6.833, "c": 13.288, "beta": 101.51}, "sites": [["Ba", "4e", 0, 0.0964, 0.25], ["Ba", "8f", 0.0599, 0.2373, 0.9923], ["Ca", "8f", 0.152, 0.4406, 0.7174], ["Si", "8f", 0.221, 0.3511, 0.4205], ["N", "8f", 0.0637, 0.4535, 0.3707], ["N", "8f", 0.1671, 0.1036, 0.6613], ["N", "8f", 0.2126, 0.0908, 0.4461]], "relaxed_in": "r²SCAN", "starting_structure": "a calculated one from the Materials Project"}, "values": {"host_band_gap_eV": 2.63, "stable_charges": [1, 0], "further_charges_may_be_stable": true, "transition_levels": [{"charges": "+1/0", "above_valence_band_eV": null, "below_conduction_band_eV": null}], "formation_energy_with_fermi_level_at_valence_band_top_eV": {"+1": -1.05, "0": null}, "formation_energy_with_fermi_level_in_mid_gap_eV": 0.26, "growth_for_these_energies": {"favours_the_defect": "most", "chemical_potentials_from_elements_at_0_K_eV": {"O": -5.77, "N": -1.81}, "in_equilibrium_with": ["elemental Ba", "solid BaSiN₂ from the Materials Project", "solid CaO from the Materials Project"]}}, "ground_state": {"method": "r²SCAN", "program": "our DFT code", "energy_above_hull_meV_per_atom": 0, "magnetic_order": "none"}, "notes_on_the_results": {"notes": ["Charges from +1 to −1 were calculated, in a supercell of 78 atoms whose images lie 10.1 Å apart. There, at one mean-value k-point, away from Γ, VASP relaxed eleven defect structures with PBEsol, and then, with r²SCAN, the best at each charge that the defect held. A relaxation stops, often at its first step in the second functional, once it is predicted to gain under 4 meV more in the first or 8 meV in the second, and that gain is counted. One that runs out of steps may have up to 50 meV left. The size correction (after Kumagai and Oba) uses a static permittivity of 16.4 to 19.9 by axis. Of three sites it is on the one that is lowest at a charge of +1, by 0.11 and 0.51 eV in PBEsol. Its other charges were started only there, and on another site its levels may differ.", "Aligned by the mean electrostatic potential, HSE06's valence-band top lies 0.53 eV below r²SCAN's, and its conduction-band bottom 0.14 eV above r²SCAN's, whose gap is 1.97 eV with the supercell's settings. Unless it is said below, a deep level stays put while those edges move, so its depth changes by that edge's shift.", "The level (+1/0) isn't settled: at a charge of 0, the search for a trapped electron found only one that has at most a quarter of its orbital on any one atom, and whose depth this method can't give. It isn't known whether the defect can turn negative.", "At a charge of +1, it has 1 Si at 1.71 Å and 2 Ca at 2.41 to 2.60 Å, where N had 1 Si at 1.74 Å and 2 Ca at 2.36 to 2.49 Å.", "At a charge of −1 the extra electrons spread widely from each of the search's usual starting structures that settled in PBEsol, whose conduction band lies too low. So three distorted starting structures were relaxed again at a k-point where that band lies 0.31 eV higher. None gave a settled structure with those electrons localised in the gap. A DX centre isn't ruled out.", "These further numbers aren't settled. A state at a charge of 0 isn't counted, since a carrier might trap itself more deeply. If it is counted, then by r²SCAN's own states, at +1 and 0, (+1/0) lies 0.03 eV below the conduction-band bottom. A carrier in a wide orbital is counted from its band edge there, and moves with it from r²SCAN to HSE06. The energy of an electron in a wide orbital depends on the cell. At its one k-point, the perfect crystal's lowest empty level lies 0.28 eV above the conduction-band bottom. At a charge of 0 the search for a trapped electron found one that is bound by 0.25 eV, but only 17% of it lies on its leading atom. The distortion that traps the electron costs 0.55 eV, so that its light would peak at 1.84 eV.", "These numbers aren't settled, and are only for information. With the Fermi level at the valence-band top, the formation energy came out at 1.55 eV or less at a charge of 0. A bound isn't a run's energy, but that of the next charge with a weakly bound carrier added.", "N₂ and O₂ are taken as no richer than at 1000 K and 1 bar, and all else is at 0 K. With the Fermi level less than 1.05 eV above the valence-band top its energy is below zero, so it would form until it had pushed the Fermi level back.", "Only the nearest neighbours are listed, so longer bonds may be left out. HSE06 often makes so wide a gap too narrow, by a few tenths of an eV or, in the widest, by over 2 eV, so levels may lie further from one edge or both than is given, and one just inside the true gap may be missed. The edges' error also passes into the formation energies of charged states, and of those with a shallow or localised carrier."], "on_the_method": {"known_error": "Twenty donors' levels were 0.15 eV from measured ones on average, but the seven deeper than 0.1 eV were 0.4 off and the worst 1.4; formation energies were 0.5 eV off for Schottky and Frenkel pairs, nearly all in halides, and a like calculation of neutral oxygen vacancies was 0.8 eV off."}}, "run_times": {"this_property": ["Our DFT code, r²SCAN single point (26 atoms, 24 k-points): 15 s on 4 vCPUs (AMD EPYC).", "Our DFT code, HSE06 single point with band energies (26 atoms, 30 k-points, bands at 2 k-points): 3.7 min on 16 vCPUs (AMD EPYC).", "Our DFT code, r²SCAN single point with band energies (26 atoms, 42 k-points, bands at 4 k-points): 9 s on 16 vCPUs (AMD EPYC).", "Our DFT code, r²SCAN DFPT Γ-point phonons, permittivity and Born charges with their ground state (26 atoms, 36 k-points, further k-points of its own for the field's response): 2.3 min on 16 vCPUs (AMD EPYC).", "pydefect, finite-size charge corrections, 17 runs: 2 to 7 s each on 4 vCPUs (Intel Xeon), summing to 48 s.", "Its runs, timed or not, include those on the perfect crystal, and any on an element, but not those behind its hull of competing phases."]}}